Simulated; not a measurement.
{"formula": "LaAgOS", "space_group": "Pcca", "property": "Bader charges", "method": {"name": "r²SCAN, with Bader's analysis of the density", "program": "our DFT code", "known_error": "In our tests on over 100 crystals, our DFT code's and VASP's mean charges of an element differed by 0.01 e in the median, and by about 0.3 e at most, in perchlorates, where our DFT code's match a calculation with all the electrons."}, "notes": ["A Bader charge is not an oxidation state: in a salt it's usually smaller, and in an alloy it also counts how the atoms share the space.", "Our own script averages the atoms' charges, and gives any maximum of the density on a bond between two like atoms of a non-metal or metalloid to those atoms.", "The remaining notes are on the crystal's structure and ground state.", "r²SCAN puts Cu's and Ag's filled d levels too high, so such a compound's gap is typically 0.6 to 1.1 eV too narrow, and can close."], "structure": {"cell": {"a": 5.706, "b": 9.423, "c": 5.753}, "sites": [["Ag", "4d", 0.25, 0, 0.141], ["La", "4c", 0, 0.3684, 0.25], ["O", "4e", 0.25, 0.5, 0.0009], ["S", "4c", 0, 0.7978, 0.25]], "relaxed_in": "r²SCAN", "starting_structure": "a calculated one from the Open Quantum Materials Database"}, "values": {"mean_charges_e": {"Ag": 0.29, "La": 2.07, "O": -1.34, "S": -1.03}, "mean_basin_volumes_Å3": {"Ag": 19.4, "La": 19.5, "O": 13.0, "S": 25.5}}, "ground_state": {"method": "r²SCAN", "program": "our DFT code", "energy_above_hull_meV_per_atom": 0, "magnetic_order": "none"}, "notes_on_the_results": {"notes": ["The remaining notes are on the crystal's structure and ground state.", "The crystal's relaxation began in space group P2_1 with 16 atoms in the primitive cell, and ended within 0.03 Å of the higher symmetry of space group Pcca."]}, "run_times": {"this_property": ["Our DFT code, r²SCAN single point with Bader charges (16 atoms, 120 k-points): 21 s on 16 vCPUs (Intel Xeon)."]}}